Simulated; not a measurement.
{"formula": "BaSrMo2O6", "space_group": "I4/mmm", "property": "magnetic ordering temperature, exchange couplings and magnons", "method": {"name": "r²SCAN linear response, with a classical Monte Carlo", "program": "The DFT code and UppASD 6.0.2"}, "notes": ["These values belong to the calculated collinear order, which may well not be the real one, and another order would have others.", "The spins are turned slightly, with all the electrons free to relax, and the energy is mapped on E = −Σ J e·e over pairs of unit vectors, so a positive J favours parallel spins.", "The response leaves out the U with which the crystal was relaxed.", "The Curie–Weiss temperature is much rougher than an ordering temperature, and can have the wrong sign where couplings compete.", "A coupling's neighbours are the number of such pairs that an atom of its first site has, on average.", "The remaining notes are on the crystal's structure and ground state.", "r²SCAN+U can choose the wrong magnetic order, or give one to a crystal that really has none.", "With a U, an order of the d orbitals can distort a crystal far more than it really does."], "caution": "Some of these results are doubtful; see the notes after them.", "values": {"neel_temperature_K": 601, "mean_field_temperature_K": 789, "curie_weiss_temperature_K": -564, "model_keeps_the_order": true, "magnon_bandwidth_meV": 351, "fastest_magnon_speed_km_per_s": 120, "slowest_magnon_speed_km_per_s": 59, "mean_spins_with_what_they_induce_μB": {"Mo": 1.47}, "chief_couplings": [{"pair": "Mo–Mo", "distance_Å": 3.94, "neighbours": 2, "spins": "parallel", "J_meV": 11.3}, {"pair": "Mo–Mo", "distance_Å": 4.1, "neighbours": 4, "spins": "opposed", "J_meV": -32.5}, {"pair": "Mo–Mo", "distance_Å": 5.68, "neighbours": 8, "spins": "opposed", "J_meV": -6.7}, {"pair": "Mo–Mo", "distance_Å": 5.8, "neighbours": 4, "spins": "parallel", "J_meV": -2.1}, {"pair": "Mo–Mo", "distance_Å": 8.2, "neighbours": 4, "spins": "parallel", "J_meV": 5.6}, {"pair": "Mo–Mo", "distance_Å": 8.88, "neighbours": 8, "spins": "opposed", "J_meV": 2.3}, {"pair": "Mo–Mo", "distance_Å": 11.81, "neighbours": 2, "spins": "parallel", "J_meV": -5.3}]}, "structure": {"cell": {"a": 5.798, "c": 7.875}, "sites": [["Ba", "2a", 0, 0, 0], ["Sr", "2b", 0, 0, 0.5], ["Mo", "4d", 0, 0.5, 0.25], ["O", "4c", 0, 0.5, 0], ["O", "8f", 0.25, 0.25, 0.25]], "relaxed_in": "r²SCAN+U (U = 2.7 eV on Mo)", "starting_structure": "a calculated one from the Materials Project"}, "ground_state": {"method": "r²SCAN+U", "program": "dft", "energy_above_hull_meV_per_atom": 31, "magnetic_order": "antiferromagnetic", "kind_of_order_is_decided_in_this_method": false}, "notes_on_the_results": {"notes": ["An oxide or a halide without a gap is often a false metal, whose couplings can be far from the real crystal's.", "In this calculation it is a metal.", "All of one atom's couplings add up to: Mo +204 meV. In such a sum each counts as positive where it favours this order. The model fades them out between 12 and 24 Å, and each sum is of the faded ones, though the chief couplings are given whole. In the model, parallel spins lie 175 meV per spin above this order, with the structure held.", "In the model this order is stable against every small turn, so no spiral, canting or other order lies lower.", "The magnons are from linear spin-wave theory without anisotropy. The higher magnons would be broadened by the electrons' spin flips.", "The response is on a k-mesh of 432 points, with a smearing of 0.1 eV.", "A metal's distant couplings converge slowly. In our test on 142 metals of up to 16 atoms, by the force theorem, a k-mesh 1.5 times as fine, with the couplings faded out by 36 Å, changed the mean-field temperature by a median 1%. It changed those stiffnesses and magnon speeds that we would give as values by a median 3%, and one in ten by over 14%, and it reversed the order's stability against small turns in 9 of the metals.", "The remaining notes are on the crystal's structure and ground state.", "The crystal's relaxation began in space group Fm-3m with 10 atoms in the primitive cell, and didn't keep that symmetry.", "The magnetic order is undecided, since a last start reached a state below the one that is given, and no other orders were tried there.", "Relaxed from bonds that are long and short in turn from ion to ion, which the starting structure's symmetry forbids, the crystal reaches a state with opposed spins that lies 99 meV per Mo below the state that is given, with a gap of about 0.9 eV. That shifts atoms by up to 0.04 Å, and the gain includes any tilts or other moves that come with it. So it would distort, and the values are the undistorted crystal's.", "The crystal comes out as a metal with its U, which suits insulators: a U favours moments, and an order of charges or orbitals that would open a gap can be missed."]}, "run_times": {"this_property": ["r²SCAN single point (20 atoms, 64 k-points, spin-polarised, light settings): 33 s on 4 vCPUs (Intel Xeon).", "r²SCAN single point with exchange couplings (20 atoms, 432 k-points, spin-polarised): 10 min on 16 vCPUs (Intel Xeon).", "UppASD, classical Heisenberg Monte Carlo temperature scan with the model's ground state and spin waves (4 spins and 1,744 couplings per cell, supercells of some thousands of spins): 5.3 min on 2 vCPUs (AMD EPYC).", "Together these used 2.9 vCPU-hours."]}}